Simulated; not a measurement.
{"series": "Guests between the atoms in Ge (Fd-3m)", "what_changes": "the guest", "about": "These values are gathered from the members' own records, and the series may have further members that aren't given here. A pair of members is compared in the methods that have both. The methods disagree on it if two put it in opposite orders, each by more than any stated margin, and it's otherwise too close to tell if one is within that margin. Signs are counted likewise. A percentage is null where the mean size is within the margin. Agreement between methods doesn't show that they're right.", "quantities": [{"quantity": "the donor level, at which it stops being positive, in eV below the conduction-band bottom", "methods_and_checks": ["Each member is one guest atom in a supercell at one k-point, corrected for the cell's size, and usually by a larger cell in r²SCAN, which in narrow gaps has four. With VASP its structures were searched for in PBEsol and relaxed in r²SCAN, with rVV10 where that is named. The hybrids HSE06 and DD-RSH-CAM, in our DFT code, start mainly from those and from each other's, and r²SCAN's levels are set against HSE06's band edges, so the three aren't independent. Spin–orbit coupling is left out. Where an element has several sites, members may be on different ones. A value that isn't settled is left out, and the members' own records have further doubts. On 104 measured levels r²SCAN was 14% of the gap off on average, which passed our mark. It missed on 3d metals on a site and in Ge. On 105 measured levels HSE06 was 13% of the gap off on average, which passed our mark. It missed on 3d metals on a site, on interstitials and in Ge. On 98 measured levels DD-RSH-CAM was 16% of the gap off on average, which passed our mark. It missed on 3d metals on a site, on interstitials, in Ge, on single acceptors, on interstitial hydrogen and on 3d metals. The tests of the method as it's run here weren't blind: the calculation, and our rules for which values count, were refined after results on those cases had been seen, though nothing was fitted to them. In earlier blind tests against measurement, all three passed our mark on hydrogen and missed it on single donors, and r²SCAN passed it on 3d metals and missed it on single acceptors. A level in the gap is never negative, so the tally of signs says nothing here."], "members": [{"member": "H", "note": "It is (+1/−1) in each method.", "r²SCAN": 0.34, "HSE06": 0.31, "DD-RSH-CAM": 0.36}, {"member": "Li", "note": "A hydrogen-like model gives it in each method.", "r²SCAN": 0.0, "HSE06": 0.0, "DD-RSH-CAM": 0.0}, {"member": "B", "note": "It is (+1/−1) in HSE06 and DD-RSH-CAM. At a charge of +1 and 0 it has taken one Ge's site in r²SCAN, so the atom without a site is the host's.", "r²SCAN": 0.31, "HSE06": 0.25, "DD-RSH-CAM": 0.2}, {"member": "C", "note": "It was also given starting structures that our other runs suggested, which other members may have lacked.", "r²SCAN": 0.41, "HSE06": 0.41, "DD-RSH-CAM": 0.44}, {"member": "N", "note": "It was also given starting structures that our other runs suggested, which other members may have lacked.", "r²SCAN": 0.53, "HSE06": 0.47, "DD-RSH-CAM": 0.48}, {"member": "O", "note": "None is counted, though there may be one, in each method."}, {"member": "F", "note": "It is (+1/−1) in each method.", "r²SCAN": 0.74, "HSE06": 0.66, "DD-RSH-CAM": 0.64}, {"member": "Na", "note": "A hydrogen-like model gives it in each method.", "r²SCAN": 0.0, "HSE06": 0.0, "DD-RSH-CAM": 0.0}, {"member": "Mg", "note": "A hydrogen-like model gives it in r²SCAN. It isn't settled in HSE06 and DD-RSH-CAM.", "r²SCAN": 0.0}, {"member": "Al", "note": "A hydrogen-like model gives it in each method.", "r²SCAN": 0.0, "HSE06": 0.0, "DD-RSH-CAM": 0.0}, {"member": "Si", "note": "It is (+2/0) in each method. It was also given starting structures that our other runs suggested, which other members may have lacked. At a charge of +2 and 0 it has taken one Ge's site in r²SCAN, so the atom without a site is the host's.", "r²SCAN": 0.44, "HSE06": 0.42, "DD-RSH-CAM": 0.44}, {"member": "P", "r²SCAN": 0.39, "HSE06": 0.33, "DD-RSH-CAM": 0.34}, {"member": "Cl", "note": "A hydrogen-like model gives it in each method.", "r²SCAN": 0.0, "HSE06": 0.0, "DD-RSH-CAM": 0.0}, {"member": "Ar", "note": "None was found in each method."}, {"member": "K", "note": "A hydrogen-like model gives it in each method.", "r²SCAN": 0.0, "HSE06": 0.0, "DD-RSH-CAM": 0.0}, {"member": "Mn", "note": "It isn't settled in HSE06 and DD-RSH-CAM.", "r²SCAN": 0.04}, {"member": "Fe", "note": "It isn't settled in HSE06 and DD-RSH-CAM.", "r²SCAN": 0.3}, {"member": "Co", "note": "It isn't settled in HSE06 and DD-RSH-CAM.", "r²SCAN": 0.22}, {"member": "Ni", "note": "None is counted, though there may be one, in r²SCAN. It isn't settled in DD-RSH-CAM.", "HSE06": 0.69}, {"member": "Cu", "note": "A hydrogen-like model gives it in each method.", "r²SCAN": 0.0, "HSE06": 0.0, "DD-RSH-CAM": 0.0}, {"member": "Zn", "r²SCAN": 0.39, "HSE06": 0.28, "DD-RSH-CAM": 0.28}, {"member": "As", "note": "It is (+1/−1) in HSE06 and DD-RSH-CAM.", "r²SCAN": 0.4, "HSE06": 0.33, "DD-RSH-CAM": 0.36}, {"member": "Mo", "r²SCAN": 0.43, "HSE06": 0.41, "DD-RSH-CAM": 0.44}, {"member": "Ru", "note": "None was found in each method. It was also given starting structures that our other runs suggested, which other members may have lacked."}, {"member": "Pd", "note": "None is counted, though there may be one, in each method."}, {"member": "Ag", "note": "A hydrogen-like model gives it in each method.", "r²SCAN": 0.0, "HSE06": 0.0, "DD-RSH-CAM": 0.0}, {"member": "Ta", "note": "It was also given starting structures that our other runs suggested, which other members may have lacked.", "r²SCAN": 0.24, "HSE06": 0.19, "DD-RSH-CAM": 0.2}, {"member": "W", "r²SCAN": 0.31, "HSE06": 0.3, "DD-RSH-CAM": 0.29}, {"member": "Pt", "note": "None is counted, though there may be one, in each method."}, {"member": "Au", "note": "It is (+1/−1) in each method. At a charge of −1 it has taken one Ge's site in r²SCAN, so the atom without a site is the host's.", "r²SCAN": 0.16, "HSE06": 0.13, "DD-RSH-CAM": 0.11}], "agreement": {"margin": 0.05, "all methods": {"on_each_member's_sign": {"agree": 13, "disagree": 0, "too_close_to_tell": 7}, "on_each_pair's_order": {"agree": 140, "disagree": 0, "too_close_to_tell": 50}}, "HSE06 against r²SCAN": {"on_each_member's_sign": {"agree": 13, "disagree": 0, "too_close_to_tell": 7}, "on_each_pair's_order": {"agree": 143, "disagree": 0, "too_close_to_tell": 47}, "mean_difference": -0.03, "mean_absolute_difference_as_percent_of_the_mean_size": 11.8, "mean_absolute_difference_in_changes_between_members_as_percent_of_their_mean_size": 14.8}, "DD-RSH-CAM against r²SCAN": {"on_each_member's_sign": {"agree": 13, "disagree": 0, "too_close_to_tell": 7}, "on_each_pair's_order": {"agree": 142, "disagree": 0, "too_close_to_tell": 48}, "mean_difference": -0.0255, "mean_absolute_difference_as_percent_of_the_mean_size": 12.4, "mean_absolute_difference_in_changes_between_members_as_percent_of_their_mean_size": 18.3}}}, {"quantity": "the acceptor level, at which it turns negative, in eV above the valence-band top", "methods_and_checks": ["Each member is one guest atom in a supercell at one k-point, corrected for the cell's size, and usually by a larger cell in r²SCAN, which in narrow gaps has four. With VASP its structures were searched for in PBEsol and relaxed in r²SCAN, with rVV10 where that is named. The hybrids HSE06 and DD-RSH-CAM, in our DFT code, start mainly from those and from each other's, and r²SCAN's levels are set against HSE06's band edges, so the three aren't independent. Spin–orbit coupling is left out. Where an element has several sites, members may be on different ones. A value that isn't settled is left out, and the members' own records have further doubts. On 104 measured levels r²SCAN was 14% of the gap off on average, which passed our mark. It missed on 3d metals on a site and in Ge. On 105 measured levels HSE06 was 13% of the gap off on average, which passed our mark. It missed on 3d metals on a site, on interstitials and in Ge. On 98 measured levels DD-RSH-CAM was 16% of the gap off on average, which passed our mark. It missed on 3d metals on a site, on interstitials, in Ge, on single acceptors, on interstitial hydrogen and on 3d metals. The tests of the method as it's run here weren't blind: the calculation, and our rules for which values count, were refined after results on those cases had been seen, though nothing was fitted to them. In earlier blind tests against measurement, all three passed our mark on hydrogen and missed it on single donors, and r²SCAN passed it on 3d metals and missed it on single acceptors. A level in the gap is never negative, so the tally of signs says nothing here."], "members": [{"member": "H", "note": "It is (+1/−1) in each method.", "r²SCAN": 0.42, "HSE06": 0.45, "DD-RSH-CAM": 0.35}, {"member": "Li", "note": "None was found in each method."}, {"member": "B", "note": "It is (+1/−1) in HSE06 and DD-RSH-CAM. At a charge of +1 and 0 it has taken one Ge's site in r²SCAN, so the atom without a site is the host's.", "r²SCAN": 0.49, "HSE06": 0.51, "DD-RSH-CAM": 0.51}, {"member": "C", "note": "It was also given starting structures that our other runs suggested, which other members may have lacked.", "r²SCAN": 0.43, "HSE06": 0.51, "DD-RSH-CAM": 0.41}, {"member": "N", "note": "It was also given starting structures that our other runs suggested, which other members may have lacked.", "r²SCAN": 0.28, "HSE06": 0.3, "DD-RSH-CAM": 0.33}, {"member": "O", "note": "None is counted, though there may be one, in each method."}, {"member": "F", "note": "It is (+1/−1) in each method.", "r²SCAN": 0.01, "HSE06": 0.1, "DD-RSH-CAM": 0.07}, {"member": "Na", "note": "None was found in each method."}, {"member": "Mg", "note": "None is counted, though there may be one, in each method."}, {"member": "Al", "note": "None was found in each method."}, {"member": "Si", "note": "None was found in each method. It was also given starting structures that our other runs suggested, which other members may have lacked. At a charge of +2 and 0 it has taken one Ge's site in r²SCAN, so the atom without a site is the host's."}, {"member": "P", "r²SCAN": 0.56, "HSE06": 0.58, "DD-RSH-CAM": 0.48}, {"member": "Cl", "note": "None was found in each method."}, {"member": "Ar", "note": "None was found in each method."}, {"member": "K", "note": "None was found in each method."}, {"member": "Ti", "note": "None is counted, though there may be one, in each method."}, {"member": "Cr", "note": "None is counted, though there may be one, in each method."}, {"member": "Mn", "note": "None was found in r²SCAN. None is counted, though there may be one, in HSE06 and DD-RSH-CAM."}, {"member": "Fe", "note": "None is counted, though there may be one, in each method."}, {"member": "Co", "note": "None was found in r²SCAN. None is counted, though there may be one, in HSE06 and DD-RSH-CAM."}, {"member": "Ni", "note": "None is counted, though there may be one, in each method."}, {"member": "Cu", "note": "None was found in each method."}, {"member": "Zn", "note": "None was found in each method."}, {"member": "As", "note": "It is (+1/−1) in HSE06 and DD-RSH-CAM.", "r²SCAN": 0.38, "HSE06": 0.43, "DD-RSH-CAM": 0.36}, {"member": "Mo", "note": "None was found in each method."}, {"member": "Ru", "note": "None was found in each method. It was also given starting structures that our other runs suggested, which other members may have lacked."}, {"member": "Pd", "note": "None is counted, though there may be one, in each method."}, {"member": "Ag", "note": "None was found in each method."}, {"member": "Ta", "note": "None was found in each method. It was also given starting structures that our other runs suggested, which other members may have lacked."}, {"member": "W", "note": "None was found in r²SCAN. None is counted, though there may be one, in HSE06 and DD-RSH-CAM."}, {"member": "Pt", "note": "None is counted, though there may be one, in each method."}, {"member": "Au", "note": "It is (+1/−1) in each method. At a charge of −1 it has taken one Ge's site in r²SCAN, so the atom without a site is the host's.", "r²SCAN": 0.59, "HSE06": 0.63, "DD-RSH-CAM": 0.6}], "agreement": {"margin": 0.05, "all methods": {"on_each_member's_sign": {"agree": 7, "disagree": 0, "too_close_to_tell": 1}, "on_each_pair's_order": {"agree": 20, "disagree": 0, "too_close_to_tell": 8}}, "HSE06 against r²SCAN": {"on_each_member's_sign": {"agree": 7, "disagree": 0, "too_close_to_tell": 1}, "on_each_pair's_order": {"agree": 23, "disagree": 0, "too_close_to_tell": 5}, "mean_difference": 0.0437, "mean_absolute_difference_as_percent_of_the_mean_size": 11.1, "mean_absolute_difference_in_changes_between_members_as_percent_of_their_mean_size": 15.3}, "DD-RSH-CAM against r²SCAN": {"on_each_member's_sign": {"agree": 7, "disagree": 0, "too_close_to_tell": 1}, "on_each_pair's_order": {"agree": 21, "disagree": 0, "too_close_to_tell": 7}, "mean_difference": -0.00625, "mean_absolute_difference_as_percent_of_the_mean_size": 10.4, "mean_absolute_difference_in_changes_between_members_as_percent_of_their_mean_size": 29.8}}}, {"quantity": "formation energy from the elements at 0 K, with the Fermi level in mid-gap, in eV", "methods_and_checks": ["The guest comes from its element at 0 K, and any atom that it replaces returns to its own, so no compound limits their chemical potentials. The Fermi level is in the middle of HSE06's gap, and each method has its own lowest charge there. The elements have r²SCAN's structures and magnetic orders in each method, but for weak moments and moves worth under 0.05 eV, and any change that r²SCAN found in a larger supercell is added in each. Unless it's noted otherwise, the r²SCAN and rev-vdW-DF2 values are VASP's, shifted by our DFT code's difference from it on single points in r²SCAN. The HSE06 value comes from the same code and supercells as its levels, with no dispersion forces. The rev-vdW-DF2 value comes from single points in VASP on r²SCAN's structures and spins, at each charge within 0.5 eV of the lowest in r²SCAN. HSE06's and rev-vdW-DF2's formation energies haven't been checked against measurements."], "members": [{"member": "H", "note": "The charge in mid-gap is +1 in r²SCAN, +1 in HSE06, −1 in rev-vdW-DF2.", "r²SCAN": 1.54, "HSE06": 1.56, "rev-vdW-DF2": 1.41}, {"member": "Li", "r²SCAN": 0.02, "HSE06": 0.03, "rev-vdW-DF2": 0.03}, {"member": "B", "note": "At a charge of +1 and 0 it has taken one Ge's site in r²SCAN, so the atom without a site is the host's.", "r²SCAN": 4.19, "HSE06": 4.14, "rev-vdW-DF2": 3.45}, {"member": "C", "note": "It was also given starting structures that our other runs suggested, which other members may have lacked.", "r²SCAN": 4.79, "HSE06": 4.99, "rev-vdW-DF2": 4.58}, {"member": "N", "note": "It was also given starting structures that our other runs suggested, which other members may have lacked.", "r²SCAN": 2.67, "HSE06": 2.98, "rev-vdW-DF2": 2.55}, {"member": "O", "r²SCAN": -1.28, "HSE06": -1.08, "rev-vdW-DF2": -1.24}, {"member": "F", "r²SCAN": -2.0, "HSE06": -1.73, "rev-vdW-DF2": -2.11}, {"member": "Na", "r²SCAN": 1.04, "HSE06": 1.2, "rev-vdW-DF2": 1.18}, {"member": "Mg", "r²SCAN": 1.89, "HSE06": 1.88, "rev-vdW-DF2": 1.85}, {"member": "Al", "r²SCAN": 3.09, "HSE06": 3.01, "rev-vdW-DF2": 2.7}, {"member": "Si", "note": "It was also given starting structures that our other runs suggested, which other members may have lacked. At a charge of +2 and 0 it has taken one Ge's site in r²SCAN, so the atom without a site is the host's.", "r²SCAN": 3.91, "HSE06": 3.87, "rev-vdW-DF2": 3.3}, {"member": "P", "note": "The charge in mid-gap is 0 in r²SCAN, +1 in HSE06, +1 in rev-vdW-DF2.", "r²SCAN": 3.52, "HSE06": 3.49, "rev-vdW-DF2": 3.27}, {"member": "Cl", "r²SCAN": 1.9, "HSE06": 2.02, "rev-vdW-DF2": 1.61}, {"member": "Ar", "r²SCAN": 5.18, "HSE06": 5.26, "rev-vdW-DF2": 4.72}, {"member": "K", "r²SCAN": 3.05, "HSE06": 3.24, "rev-vdW-DF2": 2.88}, {"member": "Ti", "r²SCAN": 1.77, "rev-vdW-DF2": 1.92}, {"member": "Cr", "r²SCAN": 2.14, "rev-vdW-DF2": 2.54}, {"member": "Mn", "note": "The charge in mid-gap is +1 in r²SCAN, +2 in HSE06, +1 in rev-vdW-DF2. HSE06's value rests on elemental Mn, and a hybrid is poorly suited to a magnetic metal.", "r²SCAN": 2.03, "HSE06": 1.61, "rev-vdW-DF2": 2.25}, {"member": "Fe", "note": "The charge in mid-gap is +1 in r²SCAN, 0 in rev-vdW-DF2.", "r²SCAN": 2.53, "rev-vdW-DF2": 2.49}, {"member": "Co", "note": "The charge in mid-gap is +1 in r²SCAN, 0 in rev-vdW-DF2.", "r²SCAN": 2.15, "rev-vdW-DF2": 2.29}, {"member": "Ni", "note": "HSE06's value rests on elemental Ni, and a hybrid is poorly suited to a magnetic metal.", "r²SCAN": 1.46, "HSE06": 1.24, "rev-vdW-DF2": 1.38}, {"member": "Cu", "r²SCAN": 1.89, "HSE06": 1.7, "rev-vdW-DF2": 1.84}, {"member": "Zn", "note": "The charge in mid-gap is 0 in r²SCAN, +1 in HSE06, 0 in rev-vdW-DF2.", "r²SCAN": 2.65, "HSE06": 2.62, "rev-vdW-DF2": 2.35}, {"member": "As", "note": "The charge in mid-gap is 0 in r²SCAN, +1 in HSE06, +1 in rev-vdW-DF2.", "r²SCAN": 3.88, "HSE06": 3.82, "rev-vdW-DF2": 3.39}, {"member": "Mo", "note": "HSE06's value rests on elemental Mo, and a hybrid is poorly suited to a metal with partly filled d bands.", "r²SCAN": 3.95, "HSE06": 3.91, "rev-vdW-DF2": 3.81}, {"member": "Ru", "note": "HSE06's value rests on elemental Ru, and a hybrid is poorly suited to a metal with partly filled d bands. It was also given starting structures that our other runs suggested, which other members may have lacked.", "r²SCAN": 2.89, "HSE06": 2.5, "rev-vdW-DF2": 3.01}, {"member": "Pd", "note": "HSE06's value rests on elemental Pd, and a hybrid is poorly suited to a metal with partly filled d bands.", "r²SCAN": 1.19, "HSE06": 0.82, "rev-vdW-DF2": 1.21}, {"member": "Ag", "r²SCAN": 2.44, "HSE06": 2.31, "rev-vdW-DF2": 2.33}, {"member": "Ta", "note": "HSE06's value rests on elemental Ta, and a hybrid is poorly suited to a metal with partly filled d bands. It was also given starting structures that our other runs suggested, which other members may have lacked.", "r²SCAN": 4.22, "HSE06": 4.21, "rev-vdW-DF2": 4.02}, {"member": "W", "note": "The charge in mid-gap is +1 in r²SCAN, +1 in HSE06, 0 in rev-vdW-DF2. HSE06's value rests on elemental W, and a hybrid is poorly suited to a metal with partly filled d bands.", "r²SCAN": 5.22, "HSE06": 5.25, "rev-vdW-DF2": 4.77}, {"member": "Pt", "note": "HSE06's value rests on elemental Pt, and a hybrid is poorly suited to a metal with partly filled d bands.", "r²SCAN": 1.7, "HSE06": 1.46, "rev-vdW-DF2": 1.82}, {"member": "Au", "note": "At a charge of −1 it has taken one Ge's site in r²SCAN, so the atom without a site is the host's.", "r²SCAN": 2.77, "HSE06": 2.73, "rev-vdW-DF2": 2.72}], "agreement": {"margin": 0.1, "all methods": {"on_each_member's_sign": {"agree": 31, "disagree": 0, "too_close_to_tell": 1}, "on_each_pair's_order": {"agree": 446, "disagree": 17, "too_close_to_tell": 33}}, "rev-vdW-DF2 against r²SCAN": {"on_each_member's_sign": {"agree": 31, "disagree": 0, "too_close_to_tell": 1}, "on_each_pair's_order": {"agree": 456, "disagree": 8, "too_close_to_tell": 32}, "mean_difference": -0.127, "mean_absolute_difference_as_percent_of_the_mean_size": 8.0, "mean_absolute_difference_in_changes_between_members_as_percent_of_their_mean_size": 15.7}, "HSE06 against r²SCAN": {"on_each_member's_sign": {"agree": 27, "disagree": 0, "too_close_to_tell": 1}, "on_each_pair's_order": {"agree": 355, "disagree": 6, "too_close_to_tell": 17}, "mean_difference": -0.0271, "mean_absolute_difference_as_percent_of_the_mean_size": 5.2, "mean_absolute_difference_in_changes_between_members_as_percent_of_their_mean_size": 10.9}}}, {"quantity": "its charge with the Fermi level in mid-gap", "methods_and_checks": ["Each member is one guest atom in a supercell at one k-point, corrected for the cell's size, and usually by a larger cell in r²SCAN, which in narrow gaps has four. With VASP its structures were searched for in PBEsol and relaxed in r²SCAN, with rVV10 where that is named. The hybrids HSE06 and DD-RSH-CAM, in our DFT code, start mainly from those and from each other's, and r²SCAN's levels are set against HSE06's band edges, so the three aren't independent. Spin–orbit coupling is left out. Where an element has several sites, members may be on different ones. A value that isn't settled is left out, and the members' own records have further doubts. On 104 measured levels r²SCAN was 14% of the gap off on average, which passed our mark. It missed on 3d metals on a site and in Ge. On 105 measured levels HSE06 was 13% of the gap off on average, which passed our mark. It missed on 3d metals on a site, on interstitials and in Ge. On 98 measured levels DD-RSH-CAM was 16% of the gap off on average, which passed our mark. It missed on 3d metals on a site, on interstitials, in Ge, on single acceptors, on interstitial hydrogen and on 3d metals. The tests of the method as it's run here weren't blind: the calculation, and our rules for which values count, were refined after results on those cases had been seen, though nothing was fitted to them. In earlier blind tests against measurement, all three passed our mark on hydrogen and missed it on single donors, and r²SCAN passed it on 3d metals and missed it on single acceptors. In the tallies, a charge of 0 or two equal charges count as too close to tell."], "members": [{"member": "H", "r²SCAN": 1.0, "HSE06": 1.0, "DD-RSH-CAM": -1.0}, {"member": "Li", "r²SCAN": 1.0, "HSE06": 1.0, "DD-RSH-CAM": 1.0}, {"member": "B", "note": "At a charge of +1 and 0 it has taken one Ge's site in r²SCAN, so the atom without a site is the host's.", "r²SCAN": 1.0, "HSE06": 1.0, "DD-RSH-CAM": 1.0}, {"member": "C", "note": "It was also given starting structures that our other runs suggested, which other members may have lacked.", "r²SCAN": 0.0, "HSE06": 0.0, "DD-RSH-CAM": 0.0}, {"member": "N", "note": "It was also given starting structures that our other runs suggested, which other members may have lacked.", "r²SCAN": -1.0, "HSE06": -1.0, "DD-RSH-CAM": -1.0}, {"member": "O", "r²SCAN": 0.0, "HSE06": 0.0, "DD-RSH-CAM": 0.0}, {"member": "F", "r²SCAN": -1.0, "HSE06": -1.0, "DD-RSH-CAM": -1.0}, {"member": "Na", "r²SCAN": 1.0, "HSE06": 1.0, "DD-RSH-CAM": 1.0}, {"member": "Mg", "r²SCAN": 2.0, "HSE06": 2.0, "DD-RSH-CAM": 2.0}, {"member": "Al", "r²SCAN": 1.0, "HSE06": 1.0, "DD-RSH-CAM": 1.0}, {"member": "Si", "note": "It was also given starting structures that our other runs suggested, which other members may have lacked. At a charge of +2 and 0 it has taken one Ge's site in r²SCAN, so the atom without a site is the host's.", "r²SCAN": 0.0, "HSE06": 0.0, "DD-RSH-CAM": 0.0}, {"member": "P", "r²SCAN": 0.0, "HSE06": 1.0, "DD-RSH-CAM": 1.0}, {"member": "Cl", "r²SCAN": 1.0, "HSE06": 1.0, "DD-RSH-CAM": 1.0}, {"member": "Ar", "r²SCAN": 0.0, "HSE06": 0.0, "DD-RSH-CAM": 0.0}, {"member": "K", "r²SCAN": 1.0, "HSE06": 1.0, "DD-RSH-CAM": 1.0}, {"member": "Ti", "r²SCAN": 1.0}, {"member": "Cr", "r²SCAN": 1.0}, {"member": "Mn", "r²SCAN": 1.0, "HSE06": 2.0, "DD-RSH-CAM": 2.0}, {"member": "Fe", "r²SCAN": 1.0}, {"member": "Co", "r²SCAN": 1.0}, {"member": "Ni", "r²SCAN": 0.0, "HSE06": 0.0}, {"member": "Cu", "r²SCAN": 1.0, "HSE06": 1.0, "DD-RSH-CAM": 1.0}, {"member": "Zn", "r²SCAN": 0.0, "HSE06": 1.0, "DD-RSH-CAM": 1.0}, {"member": "As", "r²SCAN": 0.0, "HSE06": 1.0, "DD-RSH-CAM": 1.0}, {"member": "Mo", "r²SCAN": 0.0, "HSE06": 0.0, "DD-RSH-CAM": 0.0}, {"member": "Ru", "note": "It was also given starting structures that our other runs suggested, which other members may have lacked.", "r²SCAN": 0.0, "HSE06": 0.0, "DD-RSH-CAM": 0.0}, {"member": "Pd", "r²SCAN": 0.0, "HSE06": 0.0, "DD-RSH-CAM": 0.0}, {"member": "Ag", "r²SCAN": 1.0, "HSE06": 1.0, "DD-RSH-CAM": 1.0}, {"member": "Ta", "note": "It was also given starting structures that our other runs suggested, which other members may have lacked.", "r²SCAN": 1.0, "HSE06": 1.0, "DD-RSH-CAM": 1.0}, {"member": "W", "r²SCAN": 1.0, "HSE06": 1.0, "DD-RSH-CAM": 1.0}, {"member": "Pt", "r²SCAN": 0.0, "HSE06": 0.0, "DD-RSH-CAM": 0.0}, {"member": "Au", "note": "At a charge of −1 it has taken one Ge's site in r²SCAN, so the atom without a site is the host's.", "r²SCAN": 1.0, "HSE06": 1.0, "DD-RSH-CAM": 1.0}], "agreement": {"all methods": {"on_each_member's_sign": {"agree": 15, "disagree": 1, "too_close_to_tell": 12}, "on_each_pair's_order": {"agree": 186, "disagree": 11, "too_close_to_tell": 181}}, "HSE06 against r²SCAN": {"on_each_member's_sign": {"agree": 16, "disagree": 0, "too_close_to_tell": 12}, "on_each_pair's_order": {"agree": 196, "disagree": 0, "too_close_to_tell": 182}, "mean_difference": 0.143, "mean_absolute_difference_as_percent_of_the_mean_size": 23.5, "mean_absolute_difference_in_changes_between_members_as_percent_of_their_mean_size": 34.9}, "DD-RSH-CAM against r²SCAN": {"on_each_member's_sign": {"agree": 15, "disagree": 1, "too_close_to_tell": 11}, "on_each_pair's_order": {"agree": 170, "disagree": 11, "too_close_to_tell": 170}, "mean_difference": 0.0741, "mean_absolute_difference_as_percent_of_the_mean_size": 35.3, "mean_absolute_difference_in_changes_between_members_as_percent_of_their_mean_size": 55.8}}}, {"quantity": "the distance from the guest to its nearest atom at that charge, in Å", "methods_and_checks": ["It is VASP's, in the first supercell, after a search in PBEsol, and wasn't checked against measurement. Each functional relaxes from the last one's structure, and stops once it's predicted to gain under 8 meV more (16 in r²SCAN, after its first step), so distances may be a few hundredths of an Å off its own minimum, or still the last one's."], "members": [{"member": "H", "r²SCAN": 1.63}, {"member": "Li", "r²SCAN": 2.52}, {"member": "B", "note": "At a charge of +1 and 0 it has taken one Ge's site in r²SCAN, so the atom without a site is the host's.", "r²SCAN": 2.16}, {"member": "C", "note": "It was also given starting structures that our other runs suggested, which other members may have lacked.", "r²SCAN": 1.88}, {"member": "N", "note": "It was also given starting structures that our other runs suggested, which other members may have lacked.", "r²SCAN": 1.8}, {"member": "O", "r²SCAN": 1.8}, {"member": "F", "r²SCAN": 2.39}, {"member": "Na", "r²SCAN": 2.59}, {"member": "Mg", "r²SCAN": 2.58}, {"member": "Al", "r²SCAN": 2.57}, {"member": "Si", "note": "It was also given starting structures that our other runs suggested, which other members may have lacked. At a charge of +2 and 0 it has taken one Ge's site in r²SCAN, so the atom without a site is the host's.", "r²SCAN": 2.36}, {"member": "P", "r²SCAN": 2.21}, {"member": "Cl", "r²SCAN": 2.25}, {"member": "Ar", "r²SCAN": 2.63}, {"member": "K", "r²SCAN": 2.66}, {"member": "Ti", "r²SCAN": 2.56}, {"member": "Cr", "r²SCAN": 2.54}, {"member": "Mn", "r²SCAN": 2.48}, {"member": "Fe", "r²SCAN": 2.49}, {"member": "Co", "r²SCAN": 2.43}, {"member": "Ni", "r²SCAN": 2.39}, {"member": "Cu", "r²SCAN": 2.44}, {"member": "Zn", "r²SCAN": 2.54}, {"member": "As", "r²SCAN": 2.34}, {"member": "Mo", "r²SCAN": 2.46}, {"member": "Ru", "note": "It was also given starting structures that our other runs suggested, which other members may have lacked.", "r²SCAN": 2.52}, {"member": "Pd", "r²SCAN": 2.46}, {"member": "Ag", "r²SCAN": 2.58}, {"member": "Ta", "note": "It was also given starting structures that our other runs suggested, which other members may have lacked.", "r²SCAN": 2.48}, {"member": "W", "r²SCAN": 2.46}, {"member": "Pt", "r²SCAN": 2.45}, {"member": "Au", "note": "At a charge of −1 it has taken one Ge's site in r²SCAN, so the atom without a site is the host's.", "r²SCAN": 2.51}]}]}